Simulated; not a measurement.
{"formula": "Sc2OsIr", "space_group": "Fm-3m", "property": "Bader charges", "method": {"name": "r²SCAN, with Bader's analysis of the density", "program": "our DFT code", "known_error": "In our tests on over 100 crystals, our DFT code's and VASP's mean charges of an element differed by 0.01 e in the median, and by about 0.3 e at most, in perchlorates, where our DFT code's match a calculation with all the electrons."}, "notes": ["A Bader charge is not an oxidation state: in a salt it's usually smaller, and in an alloy it also counts how the atoms share the space.", "Our own script averages the atoms' charges, and gives any maximum of the density on a bond between two like atoms of a non-metal or metalloid to those atoms.", "Electrons between the atoms, as in an electride, count as an atom's unless the density has a maximum there.", "The values leave out spin–orbit coupling."], "structure": {"cell": {"a": 6.408}, "sites": [["Sc", "8c", 0.25, 0.25, 0.25], ["Os", "4a", 0, 0, 0], ["Ir", "4b", 0.5, 0.5, 0.5]], "relaxed_in": "r²SCAN", "starting_structure": "a calculated one from the Materials Project"}, "values": {"mean_charges_e": {"Sc": 1.57, "Os": -1.48, "Ir": -1.67}, "mean_basin_volumes_Å3": {"Sc": 9.4, "Os": 23.3, "Ir": 23.6}}, "ground_state": {"method": "r²SCAN", "program": "our DFT code", "energy_above_hull_meV_per_atom": 15, "magnetic_order": "none"}, "run_times": {"this_property": ["Our DFT code, r²SCAN single point with Bader charges (4 atoms, 15×15×15 k-mesh): 7 s on 4 vCPUs (AMD EPYC)."]}}